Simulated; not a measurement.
{"material": "amorphous Si₅₂Al₄₈ oxynitride with 20% N", "nominal_atomic_percent": {"Al": 18.46, "N": 12.31, "O": 49.23, "Si": 20.0}, "how_its_cells_were_made": "The learned potential PET-MAD-S 1.6 cooled 6 melts of about 98 atoms (starting temperature 3900 to 4300 K) at 85 to 95 K/ps, with its pressure corrected to DFT's, to 45% of their starting temperature, and then to 300 K in a few ps. VASP, in r²SCAN+rVV10 without spin, then relaxed each glass's atoms and volume at 0 K. Springs kept the hot anions from pairing. So fast a quench leaves more disorder than a real glass has, and the composition may really crystallise or unmix.", "cell": "Number 5 of 6. One cell's values scatter about the glass's.", "atoms_in_the_cell": {"Al": 18, "N": 12, "O": 49, "Si": 20}, "structure": {"method": "A learned potential's quench, last relaxed in r²SCAN+rVV10 by our DFT code.", "cubic_cell_side_angstrom": 10.561, "positions_angstrom": {"Al": [[4.18, 10.41, 3.87], [1.76, 1.1, 6.02], [4.28, 9.05, 9.12], [0.59, 8.64, 4.76], [10.45, 10.24, 2.19], [0.7, 7.45, 7.54], [1.33, 10.36, 8.84], [10.46, 5.47, 5.11], [9.21, 9.34, 9.22], [6.95, 2.72, 0.81], [9.01, 7.91, 3.45], [4.85, 2.2, 5.79], [2.37, 8.77, 2.25], [6.78, 1.31, 3.44], [8.5, 6.25, 10.28], [5.31, 10.42, 1.07], [9.4, 2.54, 6.57], [7.27, 0.15, 6.72]], "N": [[7.01, 1.83, 9.74], [1.4, 7.93, 0.88], [1.38, 4.34, 4.77], [4.97, 6.34, 1.77], [9.55, 8.65, 1.93], [1.7, 6.69, 8.85], [3.59, 10.41, 2.12], [9.93, 5.86, 0.84], [9.35, 2.32, 8.4], [0.78, 2.6, 6.83], [3.36, 4.84, 10.16], [8.48, 1.15, 5.79]], "O": [[3.9, 7.51, 10.17], [1.14, 0.52, 1.3], [3.18, 2.21, 0.74], [2.63, 4.62, 7.37], [6.29, 1.27, 1.73], [5.47, 3.68, 0.64], [1.72, 8.3, 6.18], [10.41, 7.02, 4.18], [0.93, 4.01, 9.21], [1.19, 1.41, 9.33], [5.95, 6.05, 6.88], [10.48, 6.23, 6.67], [6.45, 3.81, 8.05], [0.58, 3.79, 2.13], [2.89, 7.41, 3.16], [5.21, 1.22, 4.37], [8.04, 10.35, 8.29], [9.34, 0.2, 10.27], [4.41, 2.53, 9.05], [5.11, 10.25, 9.92], [2.27, 0.04, 7.38], [6.85, 9.18, 6.02], [2.3, 2.17, 3.16], [3.07, 10.36, 5.23], [0.14, 9.13, 8.25], [7.39, 6.68, 0.97], [6.0, 8.91, 1.51], [4.15, 8.79, 7.39], [5.87, 1.4, 7.15], [5.7, 5.97, 9.5], [4.59, 6.06, 4.52], [9.13, 4.01, 5.56], [7.26, 10.24, 3.7], [1.17, 9.43, 3.32], [5.24, 3.81, 5.64], [0.44, 0.16, 5.42], [9.37, 9.13, 4.77], [9.39, 7.81, 10.0], [3.07, 2.38, 5.9], [8.05, 5.78, 8.69], [9.17, 4.9, 3.29], [7.08, 5.34, 4.66], [9.61, 0.79, 3.25], [8.51, 3.53, 1.11], [7.17, 7.68, 3.5], [2.51, 9.27, 9.51], [7.4, 2.89, 3.65], [3.05, 4.73, 2.71], [4.98, 8.92, 4.19]], "Si": [[2.95, 9.36, 6.52], [4.07, 3.28, 10.49], [9.7, 4.47, 1.75], [8.1, 4.16, 4.27], [9.47, 0.26, 4.77], [1.81, 3.77, 3.2], [2.49, 1.2, 1.81], [3.83, 6.13, 3.07], [6.54, 9.0, 4.44], [2.23, 7.72, 10.05], [6.35, 7.42, 1.9], [5.95, 2.36, 8.57], [1.99, 3.67, 6.2], [6.56, 5.4, 8.25], [2.15, 5.04, 8.9], [4.57, 5.99, 0.09], [10.3, 7.53, 0.94], [5.66, 5.32, 5.45], [8.47, 1.18, 9.28], [0.45, 2.59, 8.57]]}}, "density": {"method": "The volume that VASP's r²SCAN+rVV10 gave after the learned potential's quench.", "known_error": "It was 4% from the measured density (root mean square) in 45 oxide glasses and dense films.", "g_per_cm3": 2.82}, "thermal_conductivity": {"method": "Calculated by the harmonic theory of Allen and Feldman, in r²SCAN+rVV10 without spin, by our plane-wave PAW DFT code. That relaxed the cell's atoms again at its volume, to 0.003 eV/Å, and found its force constants by perturbation theory, at 500 eV and Γ. They were interpolated to 4×4×4 wavevectors, with the long-ranged forces of the Born charges. A mode's diffusivity sums its couplings to the others by the heat flux, and we gave that sum's delta function a Gaussian's standard deviation of 1.6 meV, which is four spacings of the lower half of the modes. The modes have Bose–Einstein statistics, and the structure is frozen at every temperature. Anharmonicity, the long free paths of sound waves, any electrons' heat and a film's interfaces are left out.", "known_error": "It usually reads low, and it failed its check on films. For about 55 bulk oxide glasses at room temperature, it gave a median 0.8 of the measured value, and 0.65 to 1.1 for eight in ten. About a quarter of those were measured as diffusivities, which we multiplied by our own heat capacities. For 19 oxide and nitride films the median was 0.8 too, but that range was 0.5 to 1.6, and it predicted the changes between one laboratory's films no better than assuming none. In–Zn and In–Ga–Zn oxides read 0.45 to 0.75, and no oxide of Hf or Zr could be checked. Other temperatures are nearly unchecked, and the cold values can be much lower still, as Si₃N₄'s was at 100 K.", "at_300_k_w_per_m_k": 1.12, "along_x_y_and_z_at_300_k_w_per_m_k": [1.09, 1.15, 1.11], "by_temperature_w_per_m_k": {"100 K": 0.471, "150 K": 0.71, "200 K": 0.887, "250 K": 1.02, "300 K": 1.12, "400 K": 1.25, "500 K": 1.33, "600 K": 1.38}}, "dielectric_response": {"method": "Perturbation theory in r²SCAN+rVV10 by our DFT code, on a shifted 2×2×2 mesh, with the ions' part from the harmonic modes at Γ. One soft mode can dominate that part in a cell.", "known_error": "These weren't themselves checked against measurements. In 356 oxide cells both constants were a median 2% above those of a method in VASP, whose static constant erred by about 25% against measured oxides. That one was 1.6 to 1.8 times too high for five of nine films with much La or Zr, and only 0.4 to 0.6 of the four highest measured constants, those of Nb₂O₅, SrTa₂O₆, LaLuO₃ and a bismuth borate.", "electronic_dielectric_constant": 2.81, "static_dielectric_constant": 6.78, "mean_born_charges_e": {"Al": 2.72, "N": -2.11, "O": -1.79, "Si": 3.19}}, "run_times": ["r²SCAN+rVV10 relaxation, perturbation theory with a field and Allen–Feldman sums in our DFT code (99 atoms): 240 s on 16 vCPUs (AMD EPYC)."]}